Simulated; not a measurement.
{"formula": "LaYCu2O2Se2", "space_group": "P4mm", "property": "Seebeck coefficient against doping and temperature", "of": {"carriers": "electrons"}, "method": {"name": "Boltzmann equation at a constant relaxation time, on HSE06's bands with spin–orbit coupling, as our own script fitted them to its levels and r²SCAN's", "program": "The DFT code and BoltzTraP2 26.3.1", "known_error": "In our only tests with gaps over 1 eV in r²SCAN, on three oxides and TiCoSb, whose gaps reach 2.2 eV, it fell short of all 14 measured coefficients, typically by a third. Our checks add no k-points between the lines that a note describes, so a value can occasionally be off by several times what they show, above all where many bands cross near an edge, as in a supercell."}, "notes": ["Each mass is that of one parabolic band with as many electrons and the same conductivity or Seebeck coefficient.", "The values without an axis are for grains of all orientations side by side.", "While one sign of carrier conducts, the coefficient depends on how the relaxation time changes with energy, and not on its length. The second set of values has scattering in proportion to the density of states, which in doped crystals missed measurements by more, nearly always falling short, and sometimes had the wrong sign.", "Doping only moves the Fermi level in the static crystal's bands, which is crude at 10²¹ per cm³. Phonon drag and polarons are left out, and whether the crystal can be so doped or so heated isn't calculated.", "The remaining notes are on the crystal's structure and ground state.", "r²SCAN binds monovalent Cu in oxides too weakly against divalent Cu and the metal, by about 0.1 eV for each Cu atom in our test against measurement. So it makes Cu₂O unstable against CuO and Cu, though the real one is stable.", "r²SCAN puts Cu's and Ag's filled d levels too high, so such a compound's gap is typically 0.6 to 1.1 eV too narrow, and can close."], "caution": "Some of these results are doubtful; see the notes after them.", "values": {"net_doping_per_cm3": [1e+18, 1e+19, 1e+20, 1e+21], "seebeck_coefficient_microvolt_per_K": {"300 K": [-344, -160, -55, null], "600 K": [-443, -252, -106, null], "900 K": [-516, -322, -162, -99]}, "seebeck_coefficient_with_scattering_by_density_of_states_microvolt_per_K": {"300 K": [-296, -114, -35, null], "600 K": [-383, -193, -57, null], "900 K": [-441, -247, -82, 41]}, "seebeck_coefficient_by_axis_microvolt_per_K": {"a": {"300 K": [-344, -160, -53, null], "600 K": [-442, -251, -104, null], "900 K": [-513, -320, -159, -99]}, "c": {"300 K": [-340, -158, -59, null], "600 K": [-446, -256, -115, null], "900 K": [-525, -332, -174, -97]}}, "conductivity_over_relaxation_time_1e18_per_ohm_m_s": {"300 K": [0.089, 0.86, 7.3, null], "600 K": [0.081, 0.8, 7.2, null], "900 K": [0.074, 0.73, 6.5, 39]}, "conductivity_over_relaxation_time_by_axis_1e18_per_ohm_m_s": {"a": {"300 K": [0.11, 1.0, 8.8, null], "600 K": [0.098, 0.96, 8.6, null], "900 K": [0.088, 0.87, 7.7, 44]}, "c": {"300 K": [0.053, 0.5, 4.5, null], "600 K": [0.048, 0.47, 4.5, null], "900 K": [0.045, 0.44, 4.2, 28]}}, "fermi_level_above_the_conduction_band_bottom_eV": {"300 K": [-0.04, 0.04, 0.21, null], "600 K": [-0.14, -0.01, 0.2, null], "900 K": [-0.26, -0.07, 0.16, 0.49]}, "conductivity_mass_in_electron_masses": {"300 K": [0.32, 0.33, 0.38, null], "600 K": [0.35, 0.35, 0.39, null], "900 K": [0.38, 0.39, 0.43, 0.73]}, "seebeck_mass_in_electron_masses": {"300 K": [0.31, 0.31, 0.4, null], "600 K": [0.34, 0.34, 0.42, null], "900 K": [0.4, 0.41, 0.49, 1.2]}, "highest_power_factor_over_relaxation_time_1e10_W_per_m_K2_s": {"300 K": 6.1, "600 K": 20, "900 K": 38}, "doping_at_that_power_factor_per_cm3": {"300 K": 8e+20, "600 K": 9e+20, "900 K": 1e+21}, "seebeck_coefficient_at_that_power_factor_microvolt_per_K": {"300 K": -41, "600 K": -72, "900 K": -99}, "with_a_coefficient_of_at_least_100_microvolt_per_K": {"highest_power_factor_over_relaxation_time_1e10_W_per_m_K2_s": {"300 K": null, "600 K": 8.2, "900 K": 37}, "doping_at_that_power_factor_per_cm3": {"300 K": null, "600 K": 1e+20, "900 K": 9e+20}, "seebeck_coefficient_at_that_power_factor_microvolt_per_K": {"300 K": null, "600 K": -101, "900 K": -100}}, "gap_of_these_bands_eV": 2.27}, "structure": {"cell": {"a": 3.966, "c": 8.777}, "sites": [["La", "1a", 0, 0, 0], ["Y", "1b", 0.5, 0.5, 0.2681], ["Cu", "2c", 0.5, 0, 0.6329], ["O", "2c", 0.5, 0, 0.1476], ["Se", "1a", 0, 0, 0.461], ["Se", "1b", 0.5, 0.5, 0.8084]], "relaxed_in": "r²SCAN", "starting_structure": "a calculated one from the Open Quantum Materials Database"}, "ground_state": {"method": "r²SCAN", "program": "dft", "energy_above_hull_meV_per_atom": 19, "magnetic_order": "none"}, "notes_on_the_results": {"notes": ["The bands are r²SCAN's, corrected by a fit to HSE06's own levels at 52 k-points. Near the edges the fit misses a point that is left out of it by about 9 meV, on average.", "The bands have a gap of 2.27 eV, against a gap of 1.66 eV in r²SCAN with spin–orbit coupling. HSE06 places f bands only roughly, so these results would be unreliable if the narrow f bands of La lay near a band edge, which this calculation doesn't tell.", "Within 0.3 eV of their bottom, the conduction bands have minima at Γ (one valley).", "The sums count the calculated bands' states within 1.2 eV of the band edges, with BoltzTraP2's limit on the Fermi function's argument (fd._FD_XMAX) set to 60. For the second set, our script finds the mean squared velocity at each energy in bins of 0.005 meV, on up to eight randomly shifted k-meshes.", "BoltzTraP2 interpolated the bands from 287 k-points that symmetry leaves distinct, and misses further points near the edges by about 1 meV. The crystal's lattice planes lie up to 8.8 Å apart, so each k-point near a band edge was put on a line of 12 across the zone, at right angles to those planes. As a check, the sums were repeated with lines of half as many, and with a Fourier series that is smoother from one line to the next, each time with other random shifts. That changes the given tables of Seebeck coefficients and conductivities by 5% or less, with a coefficient's size taken as at least 86 μV/K and at most 500. Any that it changes by over 5%, or doesn't give, is null, as is an axis's coefficient wherever its conductivity is. So is any mass or power factor that rests on one, or itself changes by over 10%, or whose best doping isn't settled.", "A null Seebeck coefficient at one doping is where the Fermi level would lie over 0.5 eV beyond the gap, which wasn't calculated.", "The highest power factor is sought among the dopings of 10¹⁷ to 10²¹ per cm³ that give the coefficient the carriers' own sign, and leave the Fermi level within 0.5 eV of the gap. At 300, 600 and 900 K it is still rising at one of those limits. At 300, 600 and 900 K its coefficient is under 100 μV/K in size, so the carriers' own conduction of heat would leave a poor thermoelectric."]}, "run_times": {"this_property": ["r²SCAN+SOC single point with band energies, 3 runs (8 atoms, 64 k-points): from 15 s (bands at 40 k-points) to 24 s (bands at 60 k-points) on 16 vCPUs (AMD EPYC), summing to 58 s.", "r²SCAN+SOC single point with band energies (8 atoms, 64 k-points, bands at 10 k-points): 23 s on 4 vCPUs (AMD EPYC).", "Gaussian-process model of a hybrid's correction to the bands, 4 runs: 2 s each on 4 vCPUs (AMD EPYC), summing to 8 s.", "HSE06+SOC single point with band energies, 3 runs (8 atoms, 36 k-points, light settings): from 87 s (bands at 12 k-points) to 1.7 min (bands at 18 k-points) on 16 vCPUs (AMD EPYC), summing to 4.8 min.", "r²SCAN+SOC single point with band energies, 2 runs (8 atoms, 64 k-points): 16 s (bands at 88 k-points) and 18 s (bands at 89 k-points) on 16 vCPUs (Intel Xeon).", "BoltzTraP2, band interpolation and Boltzmann transport, 3 runs (8 atoms, 14 bands): from 13 s (210 irreducible k-points) to 20 s (287 irreducible k-points) on 4 vCPUs (AMD EPYC), summing to 49 s.", "BoltzTraP2, band interpolation and search for valleys (8 atoms, 14 bands, 116 irreducible k-points): 3 s on 4 vCPUs (AMD EPYC).", "Together these used 1.8 vCPU-hours."]}}